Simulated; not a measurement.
{"formula": "C13H14N4O4", "space_group": "P-1", "property": "Bader charges", "method": {"name": "r²SCAN+rVV10, with Bader's analysis of the density", "program": "our DFT code", "known_error": "In our tests on over 100 crystals, our DFT code's and VASP's mean charges of an element differed by 0.01 e in the median, and by about 0.3 e at most, in perchlorates, where our DFT code's match a calculation with all the electrons."}, "notes": ["Sites are numbered by element in the order of the structure's list, and are given only where an element's atoms differ by 0.05 e or more.", "A Bader charge is not an oxidation state: in a salt it's usually smaller, and in an alloy it also counts how the atoms share the space.", "Our own script averages the atoms' charges, and gives any maximum of the density on a bond between two like atoms of a non-metal or metalloid to those atoms."], "caution": "The crystal's structure or ground state is in some doubt; see the notes after the results.", "values": {"mean_charges_e": {"C": 0.36, "H": 0.17, "O": -0.87, "N": -0.91}, "charges_of_unlike_sites_e": {"C1": -0.01, "C2": 1.72, "C3": 0.54, "C4": 0.02, "C5": 0.01, "C6": 0.58, "C7": 1.68, "C8": 0.21, "C9": -0.03, "C10": -0.04, "C11": -0.02, "C12": 0.01, "C13": 0.01, "H1": 0.11, "H2": 0.08, "H3": 0.62, "H4": 0.06, "H5": 0.5, "H6": 0.07, "H7": 0.06, "H8": 0.08, "H9": 0.04, "H10": 0.04, "H11": 0.05, "H12": 0.5, "H13": 0.1, "H14": 0.11, "O1": -0.51, "O2": -1.25, "O3": -1.24, "O4": -0.48, "N1": -1.34, "N2": 0.38, "N3": -1.31, "N4": -1.35}, "mean_basin_volumes_Å3": {"C": 9.1, "H": 5.5, "O": 16.7, "N": 13.0}}, "structure": {"cell": {"a": 6.843, "b": 7.24, "c": 12.915, "alpha": 90.9, "beta": 93.1, "gamma": 98.4}, "sites": [["C", "2i", 0.0003, 0.3605, 0.1684], ["C", "2i", 0.0902, 0.9479, 0.2405], ["C", "2i", 0.0872, 0.7345, 0.9203], ["C", "2i", 0.1243, 0.135, 0.4034], ["C", "2i", 0.2181, 0.0524, 0.3262], ["C", "2i", 0.1977, 0.4414, 0.1663], ["C", "2i", 0.2058, 0.3402, 0.9978], ["C", "2i", 0.2375, 0.2388, 0.4819], ["C", "2i", 0.2967, 0.8273, 0.9261], ["C", "2i", 0.3073, 0.5402, 0.2587], ["C", "2i", 0.4243, 0.072, 0.3299], ["C", "2i", 0.4429, 0.2583, 0.4879], ["C", "2i", 0.465, 0.8273, 0.5888], ["H", "2i", 0.0351, 0.8803, 0.5997], ["H", "2i", 0.083, 0.6256, 0.7638], ["H", "2i", 0.0866, 0.8416, 0.0958], ["H", "2i", 0.2072, 0.5686, 0.3177], ["H", "2i", 0.2375, 0.2706, 0.8469], ["H", "2i", 0.3022, 0.9784, 0.919], ["H", "2i", 0.3708, 0.803, 1.0005], ["H", "2i", 0.3053, 0.8123, 0.5849], ["H", "2i", 0.3777, 0.7763, 0.864], ["H", "2i", 0.3928, 0.6711, 0.2362], ["H", "2i", 0.413, 0.4545, 0.2917], ["H", "2i", 0.4429, 0.415, 0.9122], ["H", "2i", 0.4977, 0.0083, 0.2695], ["H", "2i", 0.5273, 0.3388, 0.5507], ["O", "2i", 0.0456, 0.685, 0.4499], ["O", "2i", 0.0878, 0.0994, 0.7494], ["O", "2i", 0.1837, 0.9163, 0.1585], ["O", "2i", 0.2365, 0.4348, 0.6245], ["N", "2i", 0.0159, 0.2542, 0.9949], ["N", "2i", 0.1361, 0.3357, 0.5581], ["N", "2i", 0.2996, 0.4323, 0.0817], ["N", "2i", 0.3069, 0.334, 0.9125]], "relaxed_in": "r²SCAN+rVV10", "starting_structure": "a measured one from the Crystallography Open Database"}, "ground_state": {"method": "r²SCAN+rVV10", "program": "our DFT code", "energy_above_hull_meV_per_atom": 256, "magnetic_order": "none"}, "notes_on_the_results": {"notes": ["The remaining notes are on the crystal's structure and ground state.", "Its volume ends 8% smaller than in the measured structure from which it began. The calculation leaves out thermal and zero-point expansion.", "In our tests on crystals of molecules, so narrow a gap in r²SCAN+rVV10 was typically 25 to 40% narrower than HSE06's, which may itself be too narrow."]}, "run_times": {"this_property": ["Our DFT code, r²SCAN+rVV10 single point with Bader charges (70 atoms, 64 k-points): 22 s on 16 vCPUs (AMD EPYC)."]}}